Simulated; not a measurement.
{"formula": "VB2", "space_group": "P6/mmm", "property": "the elastic constants, and the bulk, shear and Young's moduli", "method": {"name": "small strains, starting from the crystal as relaxed in vdW-DF-cx", "program": "VASP 6.6.1", "run_in": "vdW-DF-cx", "as_run": ["VASP strained the relaxed crystal, in vdW-DF-cx."], "in_general": "The cell is strained slightly along each independent direction, its atoms are relaxed, and the elastic constants are read from the stresses, in the ground state's own method and magnetic order. The moduli are Hill's means for a dense polycrystal at 0 K. They say how a perfect crystal gives at first, and nothing of when it yields or breaks. Our DFT code, VASP or ABINIT gives the forces and stresses, and our own scripts fit the constants to them. Outside our DFT code they also relax the atoms, and they correct VASP's stress for its cutoff."}, "notes": ["VASP strained the relaxed crystal, in vdW-DF-cx."], "structure": {"cell": {"a": 2.991, "c": 3.004}, "sites": [["V", "1a", 0, 0, 0], ["B", "2d", "1/3", "2/3", 0.5]], "relaxed_in": "vdW-DF-cx", "starting_structure": "a measured one from the Crystallography Open Database"}, "values": {"bulk_modulus_in_GPa": 291, "shear_modulus_in_GPa": 248, "Young's_modulus_in_GPa": 580}, "notes_on_the_results": {"notes": ["Elastic constants in GPa (atoms relaxed under strains of about 2%, x along a and y in the plane of a and b): C₁₁ = 691, C₁₂ = 122, C₁₃ = 130, C₃₃ = 498, C₄₄ = 234.", "A polycrystal, by Hill's mean: bulk modulus 291 GPa, shear modulus 248 GPa, Young's modulus 580 GPa, Poisson's ratio 0.17."]}, "run_times": {"this_calculation": ["The learned potential PET-OMat, finite-difference Hessian to precondition DFT's relaxation, 4 runs (3 atoms): 1 to 12 s each on 4 vCPUs (AMD EPYC), summing to 25 s.", "VASP, vdW-DF-cx relaxation in a fixed cell for the elastic constants, 4 runs (3 atoms, 15,000 k-points): from 49 s (1 step) to 6.9 min (3 steps) on 16 vCPUs, summing to 12 min.", "Together these used 3.3 vCPU-hours."]}}